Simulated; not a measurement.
{"formula": "Cd5SeS4", "space_group": "R3m", "property": "electronic permittivity and Born charges", "method": {"name": "HSE06 perturbation theory, with the ions held, on the structure from r²SCAN+rVV10", "program": "dft", "known_error": "In our tests of HSE06 on 19 crystals without moments, the electronic permittivity was typically 2% from the measured one, and at worst 35% too low."}, "notes": ["Those differ slightly, which adds to the error of any difference between the runs, and can by itself fail a check.", "The indices and the reflectance, at normal incidence, hold well below the gap and above the vibrations, and the polarisability is by Clausius and Mossotti's relation. A single permittivity is a mean over directions, and the single index and the reflectance follow from the mean electronic permittivity. The principal indices are listed lowest first, and the birefringence is their spread.", "Tensors have x along a and y in the plane of a and b, and a Born tensor is that of the atom at its site's listed position, with a row for each direction of the field. An element's sites are numbered in the structure's order.", "The structure's stability wasn't tested in HSE06.", "The remaining notes are on the crystal's structure and ground state.", "The gap in r²SCAN+rVV10 is typically 20 to 30% too narrow, by our tests."], "caution": "Some of these results are doubtful; see the notes after them.", "values": {"electronic_permittivity": 5.35, "refractive_index": 2.31, "principal_refractive_indices": [2.31, 2.316, 2.316], "birefringence": 0.005, "reflectance_below_the_gap": 0.157, "electronic_polarisability_Å3_per_formula_unit": 36.3, "electronic_permittivity_tensor": [[5.36, 0, 0], [0, 5.36, 0], [0, 0, 5.34]], "born_charges_e": [{"site": "Cd1", "mean": 2.12, "tensor": [[2.15, 0, 0], [0, 2.15, 0], [0, 0, 2.06]]}, {"site": "Cd2", "mean": 2.21, "tensor": [[2.2, 0, 0], [0, 2.2, 0], [0, 0, 2.24]]}, {"site": "Cd3", "mean": 2.22, "tensor": [[2.2, 0, 0], [0, 2.2, 0], [0, 0, 2.25]]}, {"site": "Cd4", "mean": 2.17, "tensor": [[2.18, 0, 0], [0, 2.18, 0], [0, 0, 2.16]]}, {"site": "Cd5", "mean": 2.22, "tensor": [[2.2, 0, 0], [0, 2.2, 0], [0, 0, 2.25]]}, {"site": "Se", "mean": -2.05, "tensor": [[-2.08, 0, 0], [0, -2.08, 0], [0, 0, -1.98]]}, {"site": "S1", "mean": -2.22, "tensor": [[-2.22, 0, 0], [0, -2.22, 0], [0, 0, -2.23]]}, {"site": "S2", "mean": -2.23, "tensor": [[-2.22, 0, 0], [0, -2.22, 0], [0, 0, -2.24]]}, {"site": "S3", "mean": -2.22, "tensor": [[-2.2, 0, 0], [0, -2.2, 0], [0, 0, -2.25]]}, {"site": "S4", "mean": -2.22, "tensor": [[-2.2, 0, 0], [0, -2.2, 0], [0, 0, -2.25]]}]}, "structure": {"cell": {"a": 4.171, "c": 51.13}, "sites": [["Cd", "3a", 0, 0, 0], ["Cd", "3a", 0, 0, 0.1965], ["Cd", "3a", 0, 0, 0.3987], ["Cd", "3a", 0, 0, 0.5955], ["Cd", "3a", 0, 0, 0.7976], ["Se", "3a", 0, 0, 0.6471], ["S", "3a", 0, 0, 0.0494], ["S", "3a", 0, 0, 0.2461], ["S", "3a", 0, 0, 0.4483], ["S", "3a", 0, 0, 0.8472]], "relaxed_in": "r²SCAN+rVV10", "starting_structure": "a calculated one from the Alexandria database"}, "ground_state": {"method": "r²SCAN+rVV10", "program": "dft", "energy_above_hull_meV_per_atom": 7, "magnetic_order": "none"}, "notes_on_the_results": {"notes": ["The field's k-mesh was a little too coarse. So HSE06's response is corrected by two thirds of the change that r²SCAN shows from that mesh to a converged one, since HSE06's electronic permittivity changed by about that share in our tests. Uncorrected, the mean electronic permittivity is 5.28.", "Where the gap without exact exchange is narrow or closed, as it is here, HSE06's electronic permittivity can be far off."]}, "run_times": {"this_property": ["HSE06 single point (10 atoms, 49 k-points): 31 s on 16 vCPUs (AMD EPYC).", "HSE06 DFPT permittivity and Born charges with their ground state (10 atoms, 49 k-points): 17 min on 32 vCPUs (AMD EPYC).", "r²SCAN DFPT permittivity and Born charges with their ground state (10 atoms, 49 k-points): 80 s on 16 vCPUs (AMD EPYC).", "r²SCAN DFPT permittivity and Born charges with their ground state (10 atoms, 121 k-points, further k-points of its own for the field's response): 65 s on 16 vCPUs (AMD EPYC).", "Together these used 9.9 vCPU-hours."]}}